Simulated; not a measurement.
{"formula": "DyPSe3S", "space_group": "P-1", "property": "point defect", "of": {"defect": "F on S's site"}, "method": {"name": "DD-RSH-CAM supercell at one k-point, with the atoms held where r²SCAN+rVV10 left them after a search in PBEsol, and corrected for its size", "program": "VASP 6.6.1, with our DFT code for the band gap and the permittivities, and pydefect 0.10.1 for the correction", "known_error": "Seventeen donors' levels were 0.19 eV from measured ones on average, but the six deeper than 0.1 eV were 0.4 off and the worst 1.7."}, "notes": ["Charges from +1 to −1 were calculated, in a supercell of 48 atoms whose images lie 11.0 Å apart. There, at one mean-value k-point, away from Γ, VASP relaxed twelve defect structures with PBEsol, and then, with r²SCAN+rVV10, the best at each charge that the defect held. A relaxation stops, often at its first step in the second functional, once it is predicted to gain under 4 meV more in the first or 8 meV in the second, and that gain is counted. One that runs out of steps may have up to 50 meV left. The size correction (after Kumagai and Oba) uses a static permittivity of 5.5 to 10.9 by axis.", "Only the nearest neighbours are listed, so longer bonds may be left out.", "The remaining notes are on the crystal's structure and ground state.", "Dy is calculated as trivalent, with its 4f electrons held in the core, so their moment and levels are left out. Its PAW file is pslibrary's, regenerated with an added f projector that was set by agreement with VASP.", "The gap in r²SCAN+rVV10 is typically 20 to 30% too narrow, by our tests."], "caution": "Some of these results are doubtful; see the notes after them.", "structure": {"cell": {"a": 6.641, "b": 6.8, "c": 7.163, "alpha": 84.93, "beta": 88.43, "gamma": 80.18}, "sites": [["Dy", "2i", 0.2116, 0.1968, 0.0656], ["P", "2i", 0.3076, 0.7705, 0.7989], ["Se", "2i", 0.0737, 0.0423, 0.7344], ["Se", "2i", 0.1222, 0.5321, 0.7683], ["Se", "2i", 0.4267, 0.2612, 0.3841], ["S", "2i", 0.3951, 0.7777, 0.073]], "relaxed_in": "r²SCAN+rVV10", "starting_structure": "a calculated one from the Open Quantum Materials Database"}, "values": {"host_band_gap_eV": 2.55, "stable_charges": [1, 0, -1], "transition_levels": [{"charges": "+1/0", "above_valence_band_eV": 1.03, "below_conduction_band_eV": 1.52}, {"charges": "0/-1", "above_valence_band_eV": 1.42, "below_conduction_band_eV": 1.13}]}, "ground_state": {"method": "r²SCAN+rVV10", "program": "our DFT code", "energy_above_hull_meV_per_atom": 12, "magnetic_order_without_4f_moments": "none"}, "notes_on_the_results": {"notes": ["VASP then ran DD-RSH-CAM on four of the defect's structures and on the perfect cell, with the atoms held. Those are the states that were stable in r²SCAN or might become so, and the hybrid hasn't tested any other charge. The valence-band top is the perfect cell's highest level, moved by r²SCAN's step from its k-point to the true top, and the gap of 2.5 eV is DD-RSH-CAM's by our DFT code. The 4f electrons of Dy are held in the core, so any band edge, level or trapping that they would bring is left out. DD-RSH-CAM's share of exact exchange falls from 100% at short range to 17% at long range, which is the inverse of the crystal's electronic permittivity, and is half way between at 0.4 Å.", "As the Fermi level rises through the gap, the defect's charge goes from +1 to 0, then −1. (+1/0) lies 1.03 eV above the valence-band top and 1.52 eV below the conduction-band bottom. (0/−1) lies 1.42 eV above the valence-band top and 1.13 eV below the conduction-band bottom.", "Counting from the valence-band top, the study from r²SCAN+rVV10's energies, in HSE06's gap of 2.1 eV, has (+1/0) unsettled at 0.71 eV; (0/−1) at 1.13 eV. That puts (0/−1) 1.00 eV below HSE06's conduction-band bottom. That study's energy at a charge of 0 isn't plain r²SCAN's, whose self-interaction tends to spread a carrier. The trapped hole's energy is taken from its orbital, as calculated in the same structure without that carrier.", "At a charge of +1, it has 2 Dy at 2.19 to 2.22 Å, where S had 1 P at 2.07 Å and 2 Dy at 2.80 to 2.90 Å (of which 1 P is now 3.02 Å away), and lies 1.0 Å off the site. At a charge of 0, with one unpaired electron and 69% of the atoms' spin on one P and two Se, it has 2 Dy at 2.19 Å, where S had 1 P at 2.07 Å and 2 Dy at 2.80 to 2.90 Å (of which 1 P is now 3.44 Å away), and lies 0.9 Å off the site, and one P atom has moved 1.2 Å away from the defect's site. At a charge of −1, it has 2 Dy at 2.19 Å, where S had 1 P at 2.07 Å and 2 Dy at 2.80 to 2.90 Å (of which 1 P is now 3.81 Å away), and lies 0.8 Å off the site, and one P atom has moved 1.5 Å away from the defect's site.", "With self-interaction taken out, the study in r²SCAN traps a hole 1.13 eV from the valence-band top, at a charge of 0. Methods can differ by half an eV or more on such a carrier, even on one structure."]}, "run_times": {"this_property": ["Our DFT code, r²SCAN DFPT permittivity and Born charges with their ground state (12 atoms, 48 k-points, 576-point k-mesh for the field's response in a reduced basis): 4.0 min on 16 vCPUs (AMD EPYC).", "Our DFT code, RPA@r²SCAN dielectric matrix at one q-point with its ground state (12 atoms, 2 k-points, 1,324 empty bands, 150 eV screening cutoff): 17 s on 16 vCPUs (AMD EPYC).", "Our DFT code, DD-RSH-CAM single point (12 atoms, 36 k-points): 3.5 min on 16 vCPUs (Intel Xeon).", "Our DFT code, DD-RSH-CAM's screened stand-in single point with band energies (12 atoms, 36 k-points, bands at 5 k-points): 3.1 min on 16 vCPUs (AMD EPYC).", "Our DFT code, r²SCAN single point (12 atoms, 36 k-points): 14 s on 4 vCPUs (Intel Xeon).", "Our DFT code, r²SCAN single point (12 atoms, 140 k-points): 19 s on 16 vCPUs (Intel Xeon).", "Our DFT code, r²SCAN single point with band energies, 2 runs (12 atoms, 36 k-points): 10 s (bands at 66 k-points) and 12 s (bands at 126 k-points) on 16 vCPUs (AMD EPYC).", "Our DFT code, r²SCAN single point with band energies, 2 runs (12 atoms): 24 s (36 k-points, bands at 15 k-points) and 33 s (60 k-points, bands at 4 k-points) on 4 vCPUs (Intel Xeon).", "Our DFT code, HSE06 single point with band energies (12 atoms, 36 k-points, bands at 5 k-points): 3.9 min on 16 vCPUs (AMD EPYC).", "Our DFT code, r²SCAN DFPT Γ-point phonons, permittivity and Born charges with their ground state (12 atoms, 48 k-points, 576-point k-mesh for the field's response in a reduced basis): 11 min on 16 vCPUs (AMD EPYC).", "pydefect, finite-size charge corrections, 16 runs: 2 to 6 s each on 4 vCPUs, summing to 59 s.", "Its runs, timed or not, include those on the perfect crystal, and the semilocal search for the defect's structures."]}}